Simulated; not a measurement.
{"material": "amorphous SiO₂/largely crystalline HfO₂ with an oxide layer of 50% Al and 50% In", "family": "dipole layers between amorphous silica and largely crystalline hafnia", "design": {"dopant": "Al", "codopant": "In", "share": 50}, "added_cations_1e14_per_cm2": {"Al": 3.63, "In": 3.63}, "method": "Learned potentials made this structure. NEP89 quenched the two films, and PET-MAD relaxed them, and then, with every mass set to 25 u, melted the middle of the stack at 5000 K, held it at 3200 K for 4.5 ps, cooled it to 1400 K in 9 ps and then to 100 K, and relaxed it. r²SCAN at 500 eV (PAW, Γ point, dipole correction) then relaxed it for up to 12 steps, towards 0.12 eV/Å. Atoms tagged 0 stayed where the potentials put them, and those tagged 2 moved as one body. The undoped stacks' and crystalline oxides' values were calculated beforehand in the DFT code, with the same PAW files. A threshold shift is the vacuum step of a blank, which is the same stack with a layer of HfO₂, less this stack's.", "check_against_measurements": "This method missed its check: for six elements, differences between mean shifts were 0.32 V off, where 0.25 was allowed and predicting no change gives 0.44. That supports a large change's direction, and not its size. The other quantities are unchecked. Measured with Al alone, in other stacks: +40 mV for each 10¹⁴/cm² (Suarez-Segovia et al., IEEE Electron Device Letters), and +0.12 V for 0.56 nm of its oxide (Zheng et al., IEEE Transactions on Electron Devices, 2022). No measured shift was compared for In.", "limits": "There is no silicon channel, gate metal or fixed charge, and the layer was put at the interface by hand. The potentials have no explicit long-range electrostatics. PET-MAD's energies favour large dipoles more than r²SCAN's do, so it probably exaggerates differences between layers. The slab's free faces can set its gap. The melt's height is fixed by an assumed volume for each oxide, which the added thickness mostly repeats.", "note": "This is one small glass. Its step scatters from glass to glass by 0.6 to 1.2 V, depending on the layer, so only the mean of many is a prediction. A state's shares are as the DFT code divides it among the atoms, and another division would give other shares.", "zero_of_the_shifts": "The blank only adds HfO₂ to HfO₂, which should shift nothing, yet its vacuum step lies 0.26 ± 0.05 V from that of the stack with no layer, for an unknown cause. So the zero of these shifts is unsure by about that much, and those from the blank were mostly more negative than the measured ones.", "threshold_shift_of_all_cells_V": {"mean": 0.037, "standard_error": 0.075, "cells": 128, "mean_from_the_stack_with_no_layer": 0.302}, "r2SCAN": {"vacuum_step_hafnia_less_silica_eV": -1.386, "slab_gap_eV": 3.007, "highest_filled_state_shares": {"O": 0.96, "Si": 0.02, "Hf": 0.0, "In": 0.0, "Al": 0.01}, "lowest_empty_state_shares": {"O": 0.54, "Si": 0.05, "Hf": 0.02, "In": 0.38, "Al": 0.01}, "threshold_shift_V": 0.003, "largest_force_left_eV_per_angstrom": 0.091, "dopants": {"Al": {"effective_coordination_number": 3.97, "oxygen_bond_angstrom": 1.768, "share_of_its_oxygens_on_Si": 0.6, "share_of_its_oxygens_on_Hf": 0.4}, "In": {"effective_coordination_number": 4.44, "oxygen_bond_angstrom": 2.106, "share_of_its_oxygens_on_Si": 0.5, "share_of_its_oxygens_on_Hf": 0.56}}, "Si_O_Si_bridges": 39, "oxygens_on_one_Si": 18, "O_O_bonds": 0}, "structure_from_the_learned_potentials": {"cell_angstrom": [10.5, 10.5, 29.0], "elements": "O O O O O O O O Si O Si O O O Si O Si O O Si O Si O O Si Si Si O O O Si O O O Si O Si O O O Si O O O O O O O O Si Si Si Si O Si O O O O Si O O Si O Si O Si O O O Si Si Hf O O Hf Hf O O O O Hf O O O O O Hf O Hf O O O O Hf O O Hf O Hf O Hf O O O O O O Hf O O O O Hf Hf Hf O Hf O O Hf O O O Hf O Hf O O O Hf Hf O O Hf O Hf O O O Hf O Hf O O In O O Al O O In O O O Al O Al O Al O O In In", "tags": "00101010110110110010100000011110010101010110100010100010111100111010101121212222121221211112112121121212221122221211212211212212212211211112121111111111111111111111", "positions_angstrom": [[5.346, 7.885, 5.682], [6.791, 5.822, 6.082], [5.763, 0.695, 10.206], [0.037, 2.566, 6.898], [2.768, 9.421, 11.895], [3.437, 4.273, 8.316], [10.25, 5.634, 13.408], [1.665, 0.792, 5.929], [3.406, 4.073, 15.06], [8.179, 1.833, 10.597], [1.586, 2.216, 6.692], [7.17, 4.973, 9.917], [9.416, 7.796, 10.258], [2.336, 8.826, 7.428], [7.332, 0.553, 9.793], [1.472, 3.044, 9.955], [7.77, 0.373, 6.53], [4.191, 5.452, 6.058], [7.77, 4.338, 12.214], [1.474, 7.513, 7.904], [6.066, 2.445, 12.034], [8.383, 5.905, 6.352], [7.542, 0.557, 8.126], [5.347, 9.317, 7.878], [9.937, 8.491, 6.142], [5.214, 8.133, 8.992], [2.143, 9.734, 6.067], [1.963, 5.172, 11.248], [5.282, 9.126, 12.764], [4.372, 8.197, 10.33], [7.875, 8.153, 10.543], [5.153, 6.782, 8.077], [8.458, 3.424, 8.217], [2.227, 4.824, 15.874], [2.932, 2.97, 9.131], [3.819, 1.283, 12.303], [5.375, 6.476, 6.48], [5.215, 5.298, 11.625], [8.534, 5.994, 7.977], [0.411, 9.984, 10.326], [9.028, 3.075, 6.719], [8.48, 2.227, 13.279], [9.954, 4.854, 9.93], [8.937, 9.77, 6.231], [8.613, 10.175, 15.267], [9.098, 7.178, 5.605], [3.725, 9.862, 5.626], [1.899, 6.135, 7.124], [7.918, 9.808, 10.69], [8.52, 4.809, 9.087], [4.023, 8.435, 11.941], [2.922, 4.879, 6.886], [5.168, 9.394, 6.249], [10.449, 7.977, 7.596], [8.714, 8.515, 15.333], [0.84, 8.941, 5.362], [6.805, 8.015, 9.375], [10.48, 3.249, 11.911], [0.924, 0.79, 12.95], [0.708, 4.266, 10.851], [6.382, 10.398, 5.816], [2.355, 1.893, 8.078], [0.424, 8.371, 10.553], [4.119, 2.609, 10.113], [7.649, 2.673, 11.969], [8.192, 1.866, 6.022], [4.892, 1.688, 11.209], [2.261, 3.598, 6.094], [1.456, 7.564, 9.54], [8.988, 4.465, 5.867], [0.161, 7.178, 13.442], [6.768, 5.488, 11.41], [3.898, 2.407, 23.212], [9.434, 8.108, 13.945], [2.608, 4.16, 23.582], [6.056, 6.072, 15.867], [1.232, 4.159, 22.112], [0.11, 9.41, 21.816], [7.89, 5.902, 21.622], [7.884, 9.404, 21.621], [3.564, 1.21, 18.248], [3.894, 9.407, 23.213], [9.503, 2.706, 15.524], [5.363, 5.908, 21.815], [5.048, 7.657, 23.634], [3.531, 4.368, 19.086], [2.636, 9.408, 21.63], [7.62, 5.808, 19.359], [1.137, 4.173, 19.964], [9.007, 4.268, 14.207], [0.68, 0.56, 16.058], [7.854, 7.656, 23.574], [7.395, 9.725, 17.83], [4.508, 7.582, 15.599], [1.231, 7.66, 22.114], [6.619, 4.161, 20.044], [2.603, 0.658, 23.584], [2.584, 9.562, 19.434], [1.615, 7.744, 19.863], [3.9, 5.907, 23.21], [9.145, 1.776, 18.215], [6.483, 4.159, 22.107], [4.844, 10.437, 16.266], [10.295, 7.66, 23.638], [5.05, 4.158, 23.635], [2.606, 7.66, 23.586], [6.252, 2.126, 18.051], [4.482, 9.476, 19.242], [9.143, 9.407, 23.205], [2.64, 5.911, 21.629], [0.112, 2.41, 21.816], [5.359, 9.41, 21.817], [6.931, 0.538, 19.989], [9.144, 2.408, 23.206], [10.077, 3.368, 17.343], [7.592, 2.494, 19.382], [5.046, 0.659, 23.637], [2.541, 2.59, 19.373], [7.853, 0.66, 23.57], [10.293, 0.658, 23.634], [8.081, 9.061, 19.584], [6.75, 7.639, 20.007], [7.856, 4.161, 23.583], [3.188, 2.463, 15.34], [6.476, 0.659, 22.105], [7.886, 2.416, 21.622], [2.648, 0.99, 16.421], [0.115, 5.91, 21.821], [10.297, 4.157, 23.636], [1.645, 0.743, 20.004], [1.229, 0.659, 22.112], [9.144, 5.906, 23.208], [1.418, 2.613, 17.702], [8.844, 4.216, 18.718], [6.478, 7.659, 22.104], [2.296, 9.226, 17.348], [2.212, 5.717, 19.461], [7.446, 5.159, 14.811], [9.144, 7.168, 19.23], [2.638, 2.405, 21.63], [2.739, 8.391, 15.623], [5.36, 2.41, 21.817], [5.613, 0.261, 18.141], [1.151, 6.489, 17.715], [9.678, 8.159, 16.603], [5.628, 9.302, 14.737], [10.077, 9.442, 18.89], [7.372, 7.008, 11.656], [3.505, 5.424, 12.182], [2.826, 10.091, 14.649], [3.561, 7.093, 12.69], [0.245, 1.362, 11.037], [0.696, 7.825, 12.09], [3.321, 4.34, 13.5], [6.669, 6.028, 17.67], [2.612, 0.238, 12.963], [9.926, 5.037, 16.068], [0.924, 5.878, 16.033], [1.23, 7.234, 14.807], [10.473, 7.781, 18.271], [7.172, 7.985, 15.331], [4.791, 4.616, 15.704], [9.498, 0.019, 17.226], [9.965, 1.045, 14.352]]}, "structure_after_r2SCAN": {"cell_angstrom": [10.5, 10.5, 29.0], "elements": "O O O O O O O O Si O Si O O O Si O Si O O Si O Si O O Si Si Si O O O Si O O O Si O Si O O O Si O O O O O O O O Si Si Si Si O Si O O O O Si O O Si O Si O Si O O O Si Si Hf O O Hf Hf O O O O Hf O O O O O Hf O Hf O O O O Hf O O Hf O Hf O Hf O O O O O O Hf O O O O Hf Hf Hf O Hf O O Hf O O O Hf O Hf O O O Hf Hf O O Hf O Hf O O O Hf O Hf O O In O O Al O O In O O O Al O Al O Al O O In In", "tags": "00101010110110110010100000011110010101010110100010100010111100111010101121212222121221211112112121121212221122221211212211212212212211211112121111111111111111111111", "positions_angstrom": [[5.346, 7.885, 5.682], [6.791, 5.822, 6.082], [5.725, 0.645, 10.168], [0.037, 2.566, 6.898], [2.692, 9.408, 11.732], [3.437, 4.273, 8.316], [10.162, 5.616, 13.204], [1.665, 0.792, 5.929], [3.339, 4.027, 14.872], [8.126, 1.823, 10.535], [1.586, 2.216, 6.692], [7.135, 4.98, 9.86], [9.388, 7.803, 10.206], [2.336, 8.826, 7.428], [7.299, 0.522, 9.774], [1.468, 3.055, 9.951], [7.77, 0.373, 6.53], [4.191, 5.452, 6.058], [7.705, 4.309, 12.126], [1.474, 7.513, 7.904], [6.003, 2.418, 11.985], [8.383, 5.905, 6.352], [7.542, 0.557, 8.126], [5.347, 9.317, 7.878], [9.937, 8.491, 6.142], [5.214, 8.133, 8.992], [2.143, 9.734, 6.067], [1.914, 5.223, 11.183], [5.204, 9.121, 12.645], [4.316, 8.127, 10.282], [7.863, 8.154, 10.546], [5.153, 6.782, 8.077], [8.458, 3.424, 8.217], [2.169, 4.825, 15.656], [2.932, 2.97, 9.131], [3.769, 1.225, 12.243], [5.375, 6.476, 6.48], [5.177, 5.346, 11.571], [8.534, 5.994, 7.977], [0.345, 10.01, 10.173], [9.028, 3.075, 6.719], [8.396, 2.199, 13.184], [9.93, 4.857, 9.933], [8.937, 9.77, 6.231], [8.486, 10.152, 15.06], [9.098, 7.178, 5.605], [3.725, 9.862, 5.626], [1.899, 6.135, 7.124], [7.886, 9.808, 10.722], [8.52, 4.809, 9.087], [3.942, 8.424, 11.858], [2.922, 4.879, 6.886], [5.168, 9.394, 6.249], [10.449, 7.977, 7.596], [8.585, 8.495, 15.15], [0.84, 8.941, 5.362], [6.792, 8.033, 9.384], [10.442, 3.238, 11.879], [0.846, 0.761, 12.799], [0.682, 4.274, 10.846], [6.382, 10.398, 5.816], [2.355, 1.893, 8.078], [0.39, 8.409, 10.476], [4.12, 2.597, 10.09], [7.572, 2.657, 11.887], [8.192, 1.866, 6.022], [4.85, 1.634, 11.167], [2.261, 3.598, 6.094], [1.446, 7.566, 9.529], [8.988, 4.465, 5.867], [0.046, 7.163, 13.295], [6.73, 5.493, 11.349], [3.732, 2.435, 22.97], [9.283, 8.055, 13.766], [2.443, 4.188, 23.34], [5.95, 6.068, 15.648], [1.067, 4.187, 21.87], [-0.056, 9.437, 21.573], [7.724, 5.93, 21.379], [7.719, 9.432, 21.379], [3.45, 1.239, 18.06], [3.729, 9.435, 22.97], [9.398, 2.675, 15.396], [5.198, 5.936, 21.572], [4.883, 7.685, 23.391], [3.405, 4.376, 18.897], [2.47, 9.435, 21.387], [7.47, 5.83, 19.131], [0.986, 4.208, 19.698], [8.943, 4.247, 14.063], [0.563, 0.511, 15.858], [7.688, 7.684, 23.331], [7.255, 9.746, 17.609], [4.398, 7.584, 15.46], [1.066, 7.688, 21.872], [6.454, 4.193, 19.81], [2.438, 0.685, 23.341], [2.428, 9.587, 19.219], [1.431, 7.769, 19.626], [3.734, 5.935, 22.968], [9.022, 1.78, 18.046], [6.318, 4.186, 21.865], [4.714, 10.473, 16.096], [10.129, 7.688, 23.395], [4.885, 4.186, 23.392], [2.44, 7.688, 23.343], [6.121, 2.155, 17.809], [4.32, 9.507, 19.039], [8.977, 9.435, 22.962], [2.474, 5.939, 21.386], [-0.053, 2.437, 21.574], [5.193, 9.437, 21.575], [6.761, 0.567, 19.756], [8.979, 2.436, 22.963], [9.96, 3.367, 17.19], [7.438, 2.535, 19.148], [4.88, 0.686, 23.394], [2.409, 2.602, 19.15], [7.687, 0.688, 23.328], [10.127, 0.686, 23.392], [7.954, 9.07, 19.352], [6.602, 7.669, 19.765], [7.69, 4.188, 23.34], [3.086, 2.429, 15.156], [6.31, 0.687, 21.862], [7.721, 2.444, 21.379], [2.525, 0.972, 16.242], [-0.05, 5.938, 21.579], [10.132, 4.184, 23.394], [1.482, 0.773, 19.768], [1.064, 0.687, 21.87], [8.979, 5.934, 22.965], [1.305, 2.59, 17.474], [8.671, 4.237, 18.49], [6.313, 7.687, 21.862], [2.177, 9.236, 17.15], [2.101, 5.736, 19.236], [7.399, 5.173, 14.651], [9.009, 7.177, 19.004], [2.472, 2.433, 21.388], [2.615, 8.344, 15.456], [5.195, 2.437, 21.574], [5.476, 0.288, 17.955], [1.065, 6.514, 17.487], [9.547, 8.152, 16.416], [5.515, 9.32, 14.619], [9.944, 9.453, 18.672], [7.371, 6.987, 11.633], [3.456, 5.447, 12.089], [2.717, 10.034, 14.49], [3.474, 7.106, 12.655], [0.19, 1.379, 10.913], [0.642, 7.898, 12.022], [3.273, 4.264, 13.308], [6.51, 6.052, 17.455], [2.519, 0.2, 12.826], [9.861, 5.012, 15.886], [0.85, 5.845, 15.837], [1.095, 7.214, 14.646], [10.363, 7.794, 18.072], [7.043, 7.972, 15.154], [4.723, 4.575, 15.507], [9.352, 0.037, 17.02], [9.87, 1.02, 14.185]]}, "run_times": ["melt and quench of 2 cells with the learned potential PET-MAD, 64 runs (164 atoms): 1,983 to 5,738 s each on 4 vCPUs (AMD EPYC, Intel Xeon).", "r²SCAN relaxation, 128 runs (164 atoms): 97 to 1,461 s each on 16 vCPUs (AMD EPYC, Intel Xeon).", "HSE06 single point, 4 runs (164 atoms): 412 to 609 s each on 16 vCPUs (AMD EPYC)."]}